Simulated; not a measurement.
{"formula": "MgHf3Zr4N8", "space_group": "R-3m", "property": "optical response and colour of a metal", "method": {"name": "r²SCAN", "program": "dft", "known_error": "In our tests on 21 metals, its reflectance near 633 nm missed the measured one by 4 percentage points in the median, but by 19 to 28 in copper, TiN and AuAl₂, and in an earlier test by 38 in VN."}, "notes": ["The spectrum is that of independent particles, without local fields or spin–orbit coupling. The free electrons' damping isn't calculated, but taken as 0.1 eV. The transitions between bands are smeared by 0.1 eV, and their lifetimes, which would smooth peaks and dips, are left out.", "A reflectance is a flat surface's at normal incidence, and the colour is that of its mirror reflection in daylight. They and ε are means over polarisations. The film is free-standing and has that mean ε, and the sunlight is AM1.5G. The sphere is far smaller than the wavelength, and a value for a range is a mean over photon energy. The dip is the lowest clear local minimum from 390 to 750 nm, and its place is only rough.", "The lowest plasmon is taken as the first energy at which ε₁ rises through zero with an ε₂ under 2, or under 5 if that zero is sharp. The strongest peak of energy loss can lie far higher."], "values": {"unscreened_plasma_energy_of_free_electrons_eV": 6.04, "least_unscreened_plasma_energy_over_polarisations_eV": 5.56, "polarisation_of_plasmon_and_onset": "across c", "lowest_plasmon_eV": 2.86, "interband_onset_eV": null, "width_of_clear_window_above_plasmon_eV": 0.1, "reflectance_percent": {"450 nm": 39, "550 nm": 83, "633 nm": 87, "650 nm": 88}, "permittivity_at_633_nm": {"ε1": -11, "ε2": 2.8}, "dip_in_reflectance": {"wavelength_nm": 420, "reflectance_percent": 9}, "interband_ε2": {"0.5 eV": 43, "0.75 eV": 29, "1 eV": 19, "1.25 eV": 14, "1.5 eV": 6.6, "2 eV": 2.1, "3 eV": 1.6, "5 eV": 3.2}, "plasmonic_quality_−ε1/ε2_at_633_nm": 3.8, "colour_CIELAB": {"L*": 92, "a*": -11, "b*": 38, "C*": 39}, "sunlight_absorbed_by_an_opaque_piece_percent": 23, "daylight_through_a_10_nm_film_percent": 72, "width_of_hyperbolic_range_eV": 0.0, "absorption_of_a_small_sphere_in_water_um2_per_um3": {"400 to 700 nm": 53, "700 to 1350 nm": 2.2}, "mean_interband_ε2_from_800_to_2500_nm": 21}, "structure": {"cell": {"a": 6.406, "c": 15.786}, "sites": [["Mg", "3a", 0, 0, 0], ["Hf", "9e", 0.5, 0, 0], ["Zr", "3b", 0, 0, 0.5], ["Zr", "9d", 0.5, 0, 0.5], ["N", "6c", 0, 0, 0.2534], ["N", "18h", 0.167, 0.833, 0.5865]], "relaxed_in": "r²SCAN", "starting_structure": "a calculated one from the Alexandria database"}, "ground_state": {"method": "r²SCAN", "program": "dft", "energy_above_hull_meV_per_atom": 36, "magnetic_order": "none"}, "notes_on_the_results": {"notes": ["The free electrons' plasma energy is 6.04 eV (6.3 across c and 5.6 along c). The plasmon is given for light polarised across c, where the crystal conducts best. With the transitions between bands, the lowest plasmon lies at 2.86 eV, where that polarisation's ε₁ rises through zero and ε₂, with the free electrons' part, is 0.93. By axis, the lowest plasmons are: 2.86 eV across c and 2.80 eV along c.", "For light polarised across c, the ε₂ of the transitions between bands is already over 1 at 0.3 eV, the lowest energy that is looked at, so no onset is given. But it falls under 1 higher up. Counting only energies below 5 eV, it stays there longest from 2.18 eV, and that stretch ends at 2.96 eV. It stays under 1 from the plasmon up to 2.96 eV, which is a clear window of 0.10 eV, less than the transitions are smeared by.", "At 633 nm, depending on the polarisation, it reflects 90% across c and 81% along c, a contrast of 9 points.", "Between 0.5 and 5 eV, a small sphere of it in water absorbs with its most prominent peak at 2.47 eV, where its cross-section for each volume is 222 μm² per μm³ and ε is −3.5 + 0.99i for the polarisation that absorbs most. The sphere's plasmon needs ε₁ near −3.5 and a small ε₂."]}, "run_times": {"this_property": ["r²SCAN single point with independent-particle optics (16 atoms, 7×7×7 k-mesh, 185 bands, k·p interpolation between the k-points): 93 s on 4 vCPUs (AMD EPYC)."]}}